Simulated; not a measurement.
{"material": "P-3m1 TiSe₂(0001) on P6₄22 TaSi₂(0001)", "family": "joints between two conductors", "design": {"substrate": "TaSi2", "film": "TiSe2", "fit": 1}, "method": "One abrupt interface between two stoichiometric slabs in vacuum, at 0 K, with the film strained to the substrate. Indices are on the axes of each space group's standard setting. Each crystal was relaxed beforehand in r²SCAN+rVV10 in VASP. The learned potential PET-MAD ranked its faces and endings, and with D3 chose the arrangement, and but for magnetic metals and some other magnets set the film's thinning and inner displacements and each slab's far face, which DFT holds as they are. r²SCAN+rVV10 in our DFT code (PAW, 480 eV, dipole correction) relaxed up to 6 Å on each side of the interface, and the same atoms of each slab alone, for up to three pairs of endings. The values are those of the pair with the highest work of separation less the cost of its two cuts, which is the potential's less what the bare slabs gain in DFT.", "check_against_measurements": {"summary": "The works were compared with published values for 30 pairs. The 6 pairs of solid elements, whose values rest on estimated surface energies, were 0.27 J/m² off (root mean square), but the 24 of a metal on a carbide, nitride or boride, mostly measured as liquid drops and then raised by 28% (the median by which the solid metals' calculated surface energies exceed their liquids' measured surface tensions), were 1.3 J/m² too high on average, and their differences hardly beat predicting none (1.15 against 1.26 J/m²). The work functions of 41 faces, nearly all of elements, were 0.31 eV off, and 0.11 eV too low on average. Works between other compounds, and the distance, are unchecked. About a fifth of the library was added after this comparison: most of its magnets, ordered alloys and semimetals, every crystal of over 24 atoms, and those with Pr, Nd or a noble gas.", "properties": {"work of separation": {"bar": "missed, with an error in a change of 1.18 J/m², against a bar of 0.45 and 1.44 for predicting no change", "least_change_taken_as_resolved": "1.45 J/m²"}, "contact potential": {"bar": "missed, with an error in a change of 0.41 eV, against a bar of 0.30 and 0.82 for predicting no change", "least_change_taken_as_resolved": "0.45 eV"}}}, "warnings": ["Nothing tests how far the two crystals would react in time, or whether this interface could be grown. Other faces, endings or oxygen contents can give very different values."], "caution": "Some of these results are doubtful; see the notes after them.", "substrate": {"formula": "TaSi2", "space_group": "P6_422", "lattice_lengths_A": [4.767, 4.767, 6.553], "face": "(0001)", "cells_in_the_ending": 1, "outer_planes_before_relaxing": "TaSi₂, TaSi₂ at 2.2 Å", "on_the_relaxed_bare_face": "each element's outermost atom lies at a depth of 0.0 Å for Si and 0.2 Å for Ta", "bare_work_function_eV": 4.24}, "film": {"formula": "TiSe2", "space_group": "P-3m1", "lattice_lengths_A": [3.546, 3.546, 6.074], "face": "(0001)", "cells_in_the_ending": 1, "outer_planes_before_relaxing": "Se, Ti at 1.5 Å", "on_the_relaxed_bare_face": "each element's outermost atom lies at a depth of 0.0 Å for Se and 1.5 Å for Ti", "note": "The lattice lengths are the unstrained crystal's, and the bare levels the strained film's.", "bare_work_function_eV": 5.57}, "fit": "7 cells of TiSe₂(0001) on 4 of TaSi₂(0001), with [1-540] along [11-20], in 78.7 Å² and 114 atoms; the film is strained by +1.6% and +1.6% in the plane and −0.7% along its normal", "values": {"work_of_separation_J_per_m2": 1.1, "shortest_distance_across_A": 2.58, "contact_potential_eV": 1.32}, "standard_errors": {}, "definitions": {"work_of_separation_J_per_m2": "The energy to part the interface into two relaxed slabs, with the film still strained.", "shortest_distance_across_A": "The shortest distance between an atom of the substrate and one of the film.", "contact_potential_eV": "The film's work function less the substrate's, on the bare faces that join."}, "search": ["the learned potential PET-MAD, with D3's dispersion, relaxed 32 placings, and has a work of separation of 1.33 J/m² for this one", "TaSi₂ ends, before relaxing and in one cell of its face, in TaSi₂, TaSi₂ at 2.2 Å", "TiSe₂ ends, before relaxing and in one cell of its face, in Se, Ti at 1.5 Å"], "other_endings": [], "bonding": "shortest distance across 2.58 Å (Se–Ta, the film's atom first); contacts within 1.17 times their covalent radii and 0.7 Å of both atoms' shortest: Se–Ta 8.9 per nm² at 2.58–2.97 Å, Se–Si 5.1 per nm² at 2.64–2.69 Å", "structure": {"cell_A": [[9.534, 0.0, 0.0], [-4.767, 8.257, 0.0], [0.0, 0.0, 35.84]], "symbols": "Ta Si Si Ta Si Si Ta Si Si Ta Si Si Ta Si Si Ta Si Si Ta Si Si Ta Si Si Ta Si Si Ta Si Si Ta Si Si Ta Si Si Ta Si Si Ta Si Si Ta Si Si Ta Si Si Ta Si Si Ta Si Si Ta Si Si Ta Si Si Ta Si Si Ta Si Si Ta Si Si Ta Si Si Se Ti Se Se Ti Se Se Ti Se Se Ti Se Se Ti Se Se Ti Se Se Ti Se Se Ti Se Se Ti Se Se Ti Se Se Ti Se Se Ti Se Se Ti Se Se Ti Se", "substrate_atoms": 72, "positions_from_the_learned_potential_A": [[1.19, 2.06, 6.9], [-1.23, 3.4, 6.79], [3.61, 0.73, 6.79], [2.38, 0.0, 8.99], [2.39, 2.82, 8.99], [-0.0, 1.31, 8.99], [3.58, 2.06, 11.16], [1.24, 3.47, 11.16], [1.14, 0.67, 11.16], [1.2, 2.07, 13.33], [-1.25, 3.47, 13.33], [3.63, 0.66, 13.33], [2.39, 0.02, 15.49], [2.39, 2.81, 15.53], [0.01, 1.31, 15.48], [3.57, 2.05, 17.75], [1.22, 3.41, 17.66], [1.13, 0.78, 17.66], [-1.19, 6.19, 6.9], [-3.61, 7.53, 6.79], [1.22, 4.86, 6.79], [-0.0, 4.13, 8.99], [0.0, 6.95, 8.99], [-2.38, 5.44, 8.99], [1.19, 6.19, 11.16], [-1.14, 7.59, 11.16], [-1.24, 4.79, 11.16], [-1.2, 6.19, 13.35], [-3.63, 7.6, 13.33], [1.24, 4.78, 13.33], [-0.02, 4.14, 15.48], [0.03, 6.94, 15.51], [-2.42, 5.45, 15.51], [1.19, 6.19, 17.72], [-1.13, 7.53, 17.6], [-1.29, 4.82, 17.66], [5.96, 2.06, 6.9], [3.54, 3.4, 6.79], [8.37, 0.73, 6.79], [7.15, 0.0, 8.99], [7.15, 2.82, 8.99], [4.77, 1.31, 8.99], [8.34, 2.06, 11.16], [6.01, 3.47, 11.16], [5.91, 0.67, 11.16], [5.95, 2.06, 13.33], [3.51, 3.47, 13.33], [8.4, 0.66, 13.32], [2.4, 8.25, 15.47], [7.14, 2.81, 15.48], [4.76, 1.3, 15.53], [8.34, 2.06, 17.6], [6.01, 3.34, 17.67], [5.95, 0.72, 17.67], [3.58, 6.19, 6.9], [1.16, 7.53, 6.79], [5.99, 4.86, 6.79], [4.77, 4.13, 8.99], [4.77, 6.95, 8.99], [2.38, 5.44, 8.99], [5.96, 6.19, 11.16], [3.63, 7.59, 11.16], [3.52, 4.79, 11.16], [3.58, 6.19, 13.35], [1.13, 7.6, 13.33], [6.01, 4.78, 13.33], [4.76, 4.1, 15.49], [4.81, 6.93, 15.51], [2.35, 5.44, 15.51], [-3.57, 6.19, 17.71], [3.68, 7.56, 17.65], [3.52, 4.86, 17.59], [4.25, 2.83, 29.05], [6.29, 2.42, 27.56], [4.93, 0.86, 26.06], [4.24, 2.86, 23.16], [6.3, 2.49, 21.72], [4.91, 1.0, 20.15], [1.53, 5.18, 29.05], [3.57, 4.78, 27.56], [2.21, 3.22, 26.06], [1.54, 5.22, 23.13], [3.56, 4.8, 21.68], [2.29, 3.15, 20.15], [0.85, 1.65, 29.05], [2.89, 1.24, 27.56], [-3.24, 7.94, 26.06], [0.83, 1.6, 23.16], [2.9, 1.24, 21.73], [-3.31, 7.91, 20.08], [-1.19, 7.54, 29.05], [0.84, 7.14, 27.56], [-0.51, 5.58, 26.06], [-1.21, 7.52, 23.14], [0.8, 7.21, 21.66], [-0.39, 5.48, 20.08], [-1.88, 4.01, 29.05], [0.16, 3.6, 27.56], [8.34, 2.04, 26.06], [-1.84, 4.04, 23.13], [0.23, 3.59, 21.72], [8.33, 2.05, 20.17], [6.98, 0.47, 29.05], [9.02, 0.06, 27.56], [2.89, 6.76, 26.06], [6.95, 0.49, 23.14], [8.98, 0.05, 21.69], [2.78, 6.78, 20.09], [4.93, 6.36, 29.05], [-2.56, 5.96, 27.56], [5.61, 4.4, 26.06], [4.96, 6.35, 23.1], [-2.52, 5.98, 21.61], [5.6, 4.47, 20.06]], "relaxed_positions_A": [[1.19, 2.06, 6.9], [-1.23, 3.4, 6.79], [3.61, 0.73, 6.79], [2.38, 0.0, 8.99], [2.39, 2.82, 8.99], [-0.0, 1.31, 8.99], [3.58, 2.06, 11.16], [1.24, 3.47, 11.16], [1.14, 0.67, 11.16], [1.2, 2.07, 13.35], [-1.26, 3.48, 13.33], [3.64, 0.66, 13.35], [2.38, 0.0, 15.54], [2.38, 2.83, 15.58], [-0.01, 1.31, 15.5], [3.57, 2.05, 17.79], [1.19, 3.43, 17.72], [1.15, 0.83, 17.72], [-1.19, 6.19, 6.9], [-3.61, 7.53, 6.79], [1.22, 4.86, 6.79], [-0.0, 4.13, 8.99], [0.0, 6.95, 8.99], [-2.38, 5.44, 8.99], [1.19, 6.19, 11.16], [-1.14, 7.59, 11.16], [-1.24, 4.79, 11.16], [-1.2, 6.19, 13.36], [-3.63, 7.61, 13.34], [1.25, 4.79, 13.33], [-0.02, 4.13, 15.5], [0.04, 6.96, 15.56], [-2.42, 5.44, 15.54], [1.19, 6.2, 17.78], [-1.14, 7.52, 17.67], [-1.31, 4.83, 17.71], [5.96, 2.06, 6.9], [3.54, 3.4, 6.79], [8.37, 0.73, 6.79], [7.15, 0.0, 8.99], [7.15, 2.82, 8.99], [4.77, 1.31, 8.99], [8.34, 2.06, 11.16], [6.01, 3.47, 11.16], [5.91, 0.67, 11.16], [5.95, 2.06, 13.34], [3.5, 3.47, 13.35], [8.41, 0.65, 13.33], [2.4, 8.26, 15.48], [7.16, 2.83, 15.51], [4.77, 1.3, 15.58], [8.34, 2.07, 17.64], [5.97, 3.28, 17.73], [6.0, 0.67, 17.75], [3.58, 6.19, 6.9], [1.16, 7.53, 6.79], [5.99, 4.86, 6.79], [4.77, 4.13, 8.99], [4.77, 6.95, 8.99], [2.38, 5.44, 8.99], [5.96, 6.19, 11.16], [3.63, 7.59, 11.16], [3.52, 4.79, 11.16], [3.58, 6.19, 13.35], [1.12, 7.6, 13.33], [6.01, 4.78, 13.34], [4.76, 4.12, 15.53], [4.8, 6.94, 15.53], [2.34, 5.44, 15.54], [-3.58, 6.2, 17.72], [3.66, 7.57, 17.7], [3.52, 4.88, 17.64], [4.26, 2.83, 29.18], [6.3, 2.42, 27.68], [4.94, 0.86, 26.18], [4.26, 2.86, 23.21], [6.31, 2.51, 21.76], [4.94, 0.98, 20.19], [1.54, 5.19, 29.18], [3.58, 4.78, 27.68], [2.22, 3.22, 26.18], [1.55, 5.2, 23.17], [3.57, 4.82, 21.72], [2.33, 3.15, 20.19], [0.86, 1.65, 29.18], [2.9, 1.24, 27.68], [-3.23, 7.94, 26.18], [0.84, 1.57, 23.19], [2.94, 1.26, 21.78], [-3.31, 7.92, 20.07], [-1.19, 7.55, 29.18], [0.85, 7.14, 27.68], [-0.51, 5.58, 26.18], [-1.21, 7.52, 23.17], [0.83, 7.18, 21.73], [-0.37, 5.47, 20.12], [-1.87, 4.01, 29.18], [0.17, 3.6, 27.68], [8.35, 2.04, 26.18], [-1.83, 4.06, 23.16], [0.24, 3.56, 21.77], [8.34, 2.05, 20.22], [6.99, 0.47, 29.18], [9.02, 0.06, 27.68], [2.9, 6.76, 26.18], [6.94, 0.5, 23.19], [8.95, 0.04, 21.73], [2.79, 6.77, 20.15], [4.94, 6.37, 29.18], [-2.55, 5.96, 27.68], [5.62, 4.4, 26.18], [4.99, 6.35, 23.11], [-2.48, 5.97, 21.59], [5.6, 4.46, 20.07]], "largest_force_eV_per_A": 0.05}, "notes_on_the_results": {"warnings": ["TiSe₂ has few states at its Fermi level, which its faces, strain or doping can therefore move, and it's calculated without spin–orbit coupling."]}, "run_times": ["structure search with the learned potential PET-MAD and D3 (114 atoms): 166 s on 16 vCPUs (AMD EPYC).", "r²SCAN+rVV10 relaxation of a slab in our DFT code, 3 runs (42 to 114 atoms): 36 to 195 s each on 16 vCPUs (AMD EPYC, Intel Xeon).", "r²SCAN+rVV10 single point of a slab in our DFT code (114 atoms): 356 s on 60 vCPUs (AMD EPYC).", "r²SCAN+rVV10 single point of a slab in our DFT code, 2 runs (42 to 72 atoms): 110 to 200 s each on 16 vCPUs (AMD EPYC, Intel Xeon)."]}